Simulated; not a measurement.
{"formula": "Dy2CoGe2", "space_group": "C2/m", "property": "electric field gradients and quadrupole couplings", "method": {"name": "r²SCAN", "program": "our DFT code", "known_error": "In our tests on 74 crystals, none a known magnet or with a U, 83 quadrupole couplings lay typically 10% from the measured ones, but small ones can be far off, and in four salts with nearly degenerate d orbitals Fe's Mössbauer splittings were mostly 1.6 to 3 times too large."}, "notes": ["The gradients are for atoms at rest. Vzz is the tensor's principal value of largest size. A coupling is the size of eQVzz/h, for the isotope's tabulated quadrupole moment Q (Stone, IAEA, INDC(NDS)-0833, 2021). A site's number counts its element's sites in the structure's order.", "The gradients are those of the magnetic state, whose order, uneven filling of the orbitals or slight distortion can give a site a gradient or an asymmetry that the structure's symmetry forbids. Where it makes a site's atoms differ, the largest is given. An NQR line leaves out the hyperfine field of that order, which would split it.", "In our tests on five metals of lanthanides with 4f in the core, each relaxed in both codes, our DFT code's and VASP's gradients at atoms other than the lanthanide and Pt differed by up to a quarter, and small ones and their asymmetries by more.", "Any hyperfine field from the 4f moments of Dy is left out.", "The remaining notes are on the crystal's structure and ground state.", "Dy is calculated as trivalent, with its 4f electrons held in the core, so their moment and levels are left out. Its PAW file is pslibrary's, regenerated with an added f projector that was set by agreement with VASP.", "r²SCAN puts the magnetic metals Cr, Fe and Co too low in energy beside many of their compounds, so one that has been made can seem unstable, most of all where that element is among its competing phases.", "r²SCAN can give a metal moments that are too large, or that the real one lacks, and can choose the wrong order."], "caution": "Some of these results are doubtful; see the notes after them.", "values": {"sites": {"Dy1": {"Vzz_1e21_V_per_m2": null}, "Dy2": {"Vzz_1e21_V_per_m2": null}, "Co": {"Vzz_1e21_V_per_m2": 5.45, "asymmetry": 0.96, "Vzz_axis": "along c", "isotope": "59Co", "quadrupole_coupling_size_MHz": 55.3, "highest_NQR_line_MHz": 10.7}, "Ge1": {"Vzz_1e21_V_per_m2": 9.55, "asymmetry": 0.55, "isotope": "73Ge", "quadrupole_coupling_size_MHz": 45.3, "highest_NQR_line_MHz": 7.36}, "Ge2": {"Vzz_1e21_V_per_m2": 10.5, "asymmetry": 0.31, "isotope": "73Ge", "quadrupole_coupling_size_MHz": 50.0, "highest_NQR_line_MHz": 8.27}}}, "structure": {"cell": {"a": 10.437, "b": 4.215, "c": 10.16, "beta": 118.66}, "sites": [["Dy", "4i", 0.0059, 0, 0.3329], ["Dy", "4i", 0.1852, 0, 0.1067], ["Co", "4i", 0.273, 0, 0.6312], ["Ge", "4i", 0.3464, 0, 0.4308], ["Ge", "4i", 0.4877, 0, 0.1263]], "relaxed_in": "r²SCAN", "starting_structure": "a calculated one from the Materials Project"}, "ground_state": {"method": "r²SCAN", "program": "our DFT code", "energy_above_hull_meV_per_atom": 10, "magnetic_order_without_4f_moments": "antiferromagnetic"}, "notes_on_the_results": {"notes": ["In 10²¹ V/m², Vzz comes out as +2.92 (asymmetry 0.96) at Dy1 and −7.71 (asymmetry 0.45) at Dy2. That isn't given as a value, since the 4f electrons are frozen as a round shell, which leaves out their own gradient.", "By Löwdin's projections, Co's d orbitals hold 7.87 electrons, and dxy + dx²−y² − (dxz + dyz)/2 − dz² is +0.12, with z along the axis of Vzz. These counts move charge from anions to cations, so they compare only between sites with like neighbours, and to about 0.03 electron. A positive imbalance makes Vzz more positive, but uneven p orbitals, which aren't counted, often outweigh it.", "At Ge1 and Ge2, a coarser mesh of k-points may change the gradient by up to a quarter, or by 0.04 × 10²¹ V/m² where it is small.", "Where the asymmetry is near 1, Vzz's sign and axis say little."]}, "run_times": {"this_property": ["Our DFT code, r²SCAN single point with electric field gradients, 2 runs (20 atoms, spin-polarised): 2.1 min (240 k-points) and 3.1 min (450 k-points) on 16 vCPUs (AMD EPYC).", "Our DFT code, r²SCAN single point (20 atoms, 256 k-points, spin-polarised): 2.2 min on 16 vCPUs (AMD EPYC).", "Together these used 2.0 vCPU-hours."]}}